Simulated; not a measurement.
{"formula": "CaSi(BO3)2", "space_group": "R-3", "property": "point defect", "of": {"defect": "interstitial H"}, "method": {"name": "r²SCAN supercell at one k-point, searched from several starting structures in PBEsol, corrected for its size, and set against HSE06's band edges", "program": "VASP 6.6.1, with our DFT code for the band edges and the permittivity, and pydefect 0.10.1 for the correction", "known_error": "Hydrogen's levels were 0.07 eV from measured ones on average in eight semiconductors, though in wide gaps it came out deep where a shallow state is also seen; formation energies were 0.5 eV off for Schottky and Frenkel pairs, nearly all in halides, and a like calculation of neutral oxygen vacancies was 0.8 eV off."}, "notes": ["Charges from +1 to −1 were calculated, in a supercell of 110 atoms whose images lie 10.6 Å apart. There, at one mean-value k-point, away from Γ, VASP relaxed ten defect structures with PBEsol, and then, with r²SCAN, the best at each charge that the defect held. A relaxation stops, often at its first step in the second functional, once it is predicted to gain under 4 meV more in the first or 8 meV in the second, and that gain is counted. One that runs out of steps may have up to 50 meV left. The size correction (after Kumagai and Oba) uses a static permittivity of 7.3 to 9.0 by axis.", "Only its likeliest places were calculated, so a lower one may have been missed. Only the nearest neighbours are listed, so longer bonds may be left out. HSE06 often makes so wide a gap too narrow, by a few tenths of an eV or, in the widest, by over 2 eV, so levels may lie further from one edge or both than is given, and one just inside the true gap may be missed. The edges' error also passes into the formation energies of charged states, and of those with a shallow or localised carrier.", "The remaining notes are on the crystal's structure and ground state.", "The gap in r²SCAN is typically 20 to 30% too narrow, by our tests."], "values": {"host_band_gap_eV": 7.85, "stable_charges": [1, -1], "transition_levels": [{"charges": "+1/-1", "above_valence_band_eV": 4.32, "below_conduction_band_eV": 3.53}], "formation_energy_with_fermi_level_at_valence_band_top_eV": {"+1": -1.86, "-1": 6.77}, "formation_energy_with_fermi_level_in_mid_gap_eV": 2.06, "growth_for_these_energies": {"favours_the_defect": "most", "chemical_potentials_from_elements_at_0_K_eV": {"H": -0.71}, "in_equilibrium_with": ["H₂ gas at 1000 K and 1 bar"]}}, "structure": {"cell": {"a": 4.616, "c": 15.314}, "sites": [["Ca", "3a", 0, 0, 0], ["Si", "3b", 0, 0, 0.5], ["B", "6c", 0, 0, 0.2307], ["O", "18f", 0.0102, 0.4048, 0.9016]], "relaxed_in": "r²SCAN", "starting_structure": "a calculated one from the Open Quantum Materials Database"}, "ground_state": {"method": "r²SCAN", "program": "our DFT code", "energy_above_hull_meV_per_atom": 68, "magnetic_order": "none"}, "notes_on_the_results": {"notes": ["Aligned by the mean electrostatic potential, HSE06's valence-band top lies 0.89 eV below r²SCAN's, and its conduction-band bottom 0.22 eV above r²SCAN's, whose gap is 6.74 eV with the supercell's settings. Unless it is said below, a deep level stays put while those edges move, so its depth changes by that edge's shift.", "The level (+1/−1) takes more than one electron at once (negative U), and there the charge 0 lies 1.10 eV higher.", "At a charge of +1, it has 1 O at 1.00 Å. At a charge of −1, it has 1 B at 1.22 Å.", "With the Fermi level at the valence-band top, the formation energy is 3.55 eV at a charge of 0. By these runs that charge is never stable.", "H₂ is taken as no richer than at 1000 K and 1 bar, and all else is at 0 K. Steam and hydrogen's other gaseous compounds are counted only as solids at 0 K, so in a crystal that hydrogen reduces easily the true formation energy is higher. With the Fermi level less than 1.86 eV above the valence-band top, or less than 1.08 eV below the conduction-band bottom, its energy is below zero, so it would form until it had pushed the Fermi level back."]}, "run_times": {"this_property": ["Our DFT code, r²SCAN single point (10 atoms, 100 k-points): 5 s on 4 vCPUs (AMD EPYC).", "Our DFT code, HSE06 single point with band energies (10 atoms, 4×4×4 k-mesh, bands at 2 k-points): 29 s on 16 vCPUs (AMD EPYC).", "Our DFT code, r²SCAN single point with band energies (10 atoms, 200 k-points, bands at 4 k-points): 9 s on 4 vCPUs (AMD EPYC).", "Our DFT code, r²SCAN DFPT Γ-point phonons, permittivity and Born charges with their ground state (10 atoms, 100 k-points, further k-points of its own for the field's response): 13 s on 16 vCPUs (AMD EPYC).", "pydefect, finite-size charge corrections, 10 runs: 2 to 3 s each on 4 vCPUs (AMD EPYC), summing to 28 s.", "Its runs, timed or not, include those on the perfect crystal, and any on an element, but not those behind its hull of competing phases."]}}